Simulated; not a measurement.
{"formula": "Zr6C3O2", "space_group": "C2/m", "property": "electron–phonon coupling and superconductivity", "method": {"name": "Harmonic phonons and their coupling to the electrons by linear response in r²SCAN, without spin–orbit coupling, and then the isotropic Eliashberg equations, with an assumed μ* of 0.13, the conventional value (arXiv:cond-mat/9604124), which we take at the phonons' root mean square energy", "program": "dft", "known_error": "In our tests on 39 superconductors it gave 0.3 to 5.5 times the measured transition temperature, and typically 1.3 times, on 20 its λ was typically 1.5 times the value inferred from experiment, and a few metals that hardly superconduct, or don't, got transitions of up to 12 K."}, "notes": ["The mesh of phonons stands for a supercell 11 Å wide. The electrons' smearing of 0.4 eV, with which the phonons were calculated, can hide a weak charge-density wave. For the sums over the Fermi surface, the phonons and their coupling were interpolated onto a much denser mesh.", "A transition temperature of zero means that none was found down to 0.1 K.", "Our own script gets the gap at 0 K, which is Δ and not 2Δ, from the isotropic transition by Mitrović's fit, the coherence length from that gap, and the penetration depth from λ and the plasma energy, as means over directions for a crystal without defects."], "caution": "Some of these results are doubtful; see the notes after them.", "structure": {"cell": {"a": 5.715, "b": 9.884, "c": 5.693, "beta": 109.53}, "sites": [["Zr", "4i", 0.2482, 0, 0.7676], ["Zr", "8j", 0.2426, 0.1708, 0.2394], ["C", "2a", 0, 0, 0], ["C", "4g", 0, 0.3332, 0], ["O", "4h", 0, 0.1653, 0.5]], "relaxed_in": "r²SCAN", "starting_structure": "a calculated one from the Alexandria database"}, "values": {"electron_phonon_coupling_lambda": 0.36, "lambda_by_the_element_that_moves": {"Zr": 0.22, "C": 0.07, "O": 0.07}, "three_lowest_branches_share_of_lambda_percent": 11, "most_strongly_coupled_share_of_the_zone_that_gives_half_of_lambda_percent": 43, "superconducting_temperature_K": 0.21, "superconducting_temperature_at_other_mu_star_K": {"0.10": 0.66, "0.16": 0}, "superconducting_temperature_anisotropic_K": 0.24, "superconducting_temperature_by_mcmillans_formula_K": 0.25, "superconducting_temperature_by_allen_and_dynes_formula_K": 0.25, "superconducting_gap_meV": 0.033, "london_penetration_depth_nm": 66, "coherence_length_nm": 2300, "sommerfeld_coefficient_with_phonon_enhancement_mJ_per_K2_per_mol_of_formula_units": 9.4, "states_of_both_spins_at_fermi_level_per_eV_per_atom": 0.27, "plasma_energy_eV": 3.5, "root_mean_square_fermi_speed_1e6_m_per_s": 0.49, "coupling_weighted_logarithmic_mean_phonon_energy_meV": 32, "coupling_weighted_root_mean_square_phonon_energy_meV": 41, "lambda_times_mean_square_phonon_energy_meV2": 590, "phonon_energy_below_which_half_of_lambda_lies_meV": 28, "highest_phonon_energy_meV": 77}, "ground_state": {"method": "r²SCAN", "program": "dft", "energy_above_hull_meV_per_atom": 0, "magnetic_order": "none"}, "notes_on_the_results": {"notes": ["The anisotropic transition temperature is from equations that let the gap vary over the Fermi surface, and follow the density of states away from the Fermi level. At a quarter of that temperature, the middle 90% of the states at the Fermi level have gaps of 0.025 to 0.045 meV, a spread of 58% of their mean. With a transition under 1 K, that spread is unsure, and isn't among the values.", "With an eighth of the points on the mesh for the Fermi surface, λ comes out within 1%, and the transition within 0.1 K. The full mesh's density of states is within 3% of the converged one. The phonons' own mesh wasn't refined. At q = (0, 0, 0.5), q = (0, 1, 0.5) and q = (0.5, 0.5, 0) in the reciprocal axes of the cell that is given, where a distortion would double the primitive cell, the phonons are merely interpolated, so an instability there could be missed."]}, "run_times": {"this_property": ["r²SCAN single point (11 atoms, 4×4×4 k-mesh): 9 s on 4 vCPUs (Intel Xeon).", "r²SCAN single point (11 atoms, 576 k-points): 7 s on 16 vCPUs (AMD EPYC).", "r²SCAN relaxation (11 atoms, 294 k-points, 2 steps): 9 s on 16 vCPUs (Intel Xeon).", "r²SCAN DFPT electron–phonon coupling with its ground state, Boltzmann resistivity and Eliashberg equations (11 atoms, 216 k-points, 8-point q-mesh, 4,096-point fine k- and q-mesh): 49 min on 60 vCPUs (Intel Xeon).", "Together these used 49 vCPU-hours."]}}